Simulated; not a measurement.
{"formula": "Cs2RbKV2O7", "space_group": "C2/m", "property": "electric field gradients and quadrupole couplings", "method": {"name": "r²SCAN", "program": "dft", "known_error": "In our tests on 74 crystals, 83 quadrupole couplings of various elements lay typically 10% from the measured ones, and within 25% four times in five, though small ones can be far off."}, "notes": ["The gradients are for atoms at rest. Vzz is the tensor's principal value of largest size. A coupling is the size of eQVzz/h, for the isotope's tabulated quadrupole moment Q (Stone, IAEA, INDC(NDS)-0833, 2021). A site's number counts its element's sites in the structure's order.", "The remaining notes are on the crystal's structure and ground state.", "In a chromate or an alkali metal's vanadate, the gap in r²SCAN can be too wide, as four were by 15 to 23% in our tests."], "caution": "Some of these results are doubtful; see the notes after them.", "structure": {"cell": {"a": 10.876, "b": 6.374, "c": 7.635, "beta": 102.39}, "sites": [["Cs", "4i", 0.3233, 0, 0.2951], ["Rb", "2a", 0, 0, 0], ["K", "2c", 0, 0, 0.5], ["V", "4i", 0.3744, 0, 0.7991], ["O", "2b", 0, 0.5, 0], ["O", "4i", 0.2298, 0, 0.8447], ["O", "8j", 0.1045, 0.2834, 0.3179]], "relaxed_in": "r²SCAN", "starting_structure": "a calculated one from the Open Quantum Materials Database"}, "values": {"sites": {"Cs": {"Vzz_1e21_V_per_m2": -4.76, "asymmetry": 0.57, "isotope": "133Cs", "quadrupole_coupling_size_MHz": 0.394, "highest_NQR_line_MHz": 0.082}, "Rb": {"Vzz_1e21_V_per_m2": 2.19, "asymmetry": 0.69, "isotope": "87Rb", "quadrupole_coupling_size_MHz": 7.08, "highest_NQR_line_MHz": 3.81}, "K": {"Vzz_1e21_V_per_m2": 3.6, "asymmetry": 0.37, "isotope": "39K", "quadrupole_coupling_size_MHz": 5.24, "highest_NQR_line_MHz": 2.68}, "V": {"Vzz_1e21_V_per_m2": 4.1, "asymmetry": 0.27, "Vzz_axis": "at 66° to its shortest bond (to O)", "isotope": "51V", "quadrupole_coupling_size_MHz": 5.15, "highest_NQR_line_MHz": 1.1}, "O1": {"Vzz_1e21_V_per_m2": 4.63, "asymmetry": 0.11, "isotope": "17O", "quadrupole_coupling_size_MHz": 2.87, "highest_NQR_line_MHz": 0.858}, "O2": {"Vzz_1e21_V_per_m2": -2.09, "asymmetry": 0.81, "isotope": "17O", "quadrupole_coupling_size_MHz": 1.29, "highest_NQR_line_MHz": 0.353}, "O3": {"Vzz_1e21_V_per_m2": -2.25, "asymmetry": 0.83, "isotope": "17O", "quadrupole_coupling_size_MHz": 1.39, "highest_NQR_line_MHz": 0.379}}}, "ground_state": {"method": "r²SCAN", "program": "dft", "energy_above_hull_meV_per_atom": 0, "magnetic_order": "none"}, "notes_on_the_results": {"notes": ["By Löwdin's projections, V's d orbitals hold 3.32 electrons, and dxy + dx²−y² − (dxz + dyz)/2 − dz² is +0.16, with z along the axis of Vzz. These counts move charge from anions to cations, so they compare only between sites with like neighbours, and to about 0.03 electron. A positive imbalance makes Vzz more positive, but uneven p orbitals, which aren't counted, often outweigh it.", "Where the asymmetry is near 1, Vzz's sign and axis say little."]}, "run_times": {"this_property": ["r²SCAN single point with electric field gradients (13 atoms, 144 k-points): 24 s on 4 vCPUs (Intel Xeon).", "r²SCAN single point (13 atoms, 144 k-points): 38 s on 4 vCPUs (Intel Xeon).", "Together these used 4.1 vCPU-minutes."]}}